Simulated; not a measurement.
{"material": "MoSeS on In₂Se₃-oct", "family": "stacked monolayers of unlike semiconductors", "design": {"first": "In2Se3-oct", "second": "MoSeS"}, "what": "The band offsets of one monolayer on another. The barrier for an electron is the second sheet's conduction edge less the first's, and for a hole the first's valence edge less the second's. Where a sheet's two faces are of different elements, the one named last faces the other sheet. A polar sheet's free structure may be given either way up. No sheet's stability was tested. Structures are Cartesian, in Å.", "method": "Each free sheet is relaxed in r²SCAN+rVV10 within its structure type, after a rough relaxation in PBEsol. Its band edges against the vacuum are HSE06's, with r²SCAN's shift by spin–orbit coupling. A slightly strained common cell, relaxed in r²SCAN+rVV10, adds the dipole that joining makes. It stands for a twisted or incommensurate stack, on which the spacing and binding depend. The sheets' mixing of states and screening of each other are left out, as are excitons, and an alloy is one ordered cell. All is in VASP, without spin polarisation.", "check_against_measurements": {"summary": "No barrier for electrons was scored against a measurement in this family. Five between dichalcogenides of Mo, W or Pt were missed by 0.07 eV on average (Baranowski 2017, Li 2021, Catanzaro 2023, Zhao 2024, Zhang 2025). The one that was found for another sheet, from MoS₂ into BN, is converted from two measurements for holes that disagree (Xing 2020, Huberich 2026), and the calculation is 1.3 eV under their mean. The barrier for holes failed its check, mostly through doubtful measurements that it missed by up to 2.8 eV, as from WSe₂ into SnS₂ (Zribi 2019). It was 0.4 to 0.5 eV too small into BN from three dichalcogenides (Ulstrup 2019, Sushko 2020, Magorrian 2022), and 0.4 too large from MoSe₂ into PbI₂ (Xiao 2020). From WS₂ into GaS it is 0.97 eV, against 0.58 for stoichiometric GaS and 0.92 for a sulphur-poor film (Lu 2021). The least change below is a guess from those misses. No binding energy was checked.", "properties": {"barrier for electrons": {"bar": "unchecked", "least_change_taken_as_resolved": "0.6 eV"}}, "failed": {"barrier for holes": "an error in a change of 1.12 eV, against a bar of 0.35 and 1.07 for predicting no change, mostly through three doubtful measurements among nine"}}, "caution": "Some of these results are doubtful; see the notes after them.", "first": {"name": "In2Se3-oct", "formula": "In2Se3", "structure_type": "the polar α form, whose octahedral In is nearer the other sheet for oct, and whose tetrahedral In for tet", "edges_against_the_facing_vacuum_eV": {"r2SCAN": {"valence": -6.705, "conduction": -5.499}, "HSE06": {"valence": -6.989, "conduction": -5.432}, "HSE06_with_spin_orbit_shift": {"valence": -6.934, "conduction": -5.43}}, "edges_in_this_cell's_zone": ["Γ", "Γ"], "gap_eV": 1.504, "least_direct_gap_eV": 1.504, "vacuum_rise_from_far_to_facing_side_eV": 1.433, "before_relaxing": {"symbols": ["Se", "In", "Se", "In", "Se"], "cell": [[4.0348, 0.0, 0.0], [-2.0174, 3.494239, 0.0], [0.0, 0.0, 20.217328]], "positions": [[0.0, 0.0, 7.0], [0.0, 2.329493, 8.199109], [0.0, 2.329493, 10.819109], [2.0174, 1.164746, 12.018218], [0.0, 0.0, 13.217328]]}, "relaxed": {"symbols": ["Se", "In", "Se", "In", "Se"], "cell": [[4.032916, 0.0, 0.0], [-2.016458, 3.492607, 0.0], [0.0, 0.0, 20.744168]], "positions": [[0.0, 0.0, 7.0], [-0.0, 2.328405, 8.237844], [-0.0, 2.328405, 10.748834], [2.016458, 1.164202, 12.42927], [0.0, 0.0, 13.744168]]}}, "second": {"name": "MoSeS", "formula": "MoSeS", "structure_type": "trigonal prisms, like MoS₂", "edges_against_the_facing_vacuum_eV": {"r2SCAN": {"valence": -6.197, "conduction": -4.538}, "HSE06": {"valence": -6.444, "conduction": -4.41}, "HSE06_with_spin_orbit_shift": {"valence": -6.354, "conduction": -4.416}}, "edges_in_this_cell's_zone": ["K", "K"], "gap_eV": 1.938, "least_direct_gap_eV": 1.938, "vacuum_rise_from_far_to_facing_side_eV": 0.748, "before_relaxing": {"symbols": ["S", "Mo", "Se"], "cell": [[3.1571, 0.0, 0.0], [-1.57855, 2.734129, 0.0], [0.0, 0.0, 17.374148]], "positions": [[-0.0, 1.822753, 7.0], [0.0, 0.0, 8.576602], [-0.0, 1.822753, 10.374148]]}, "relaxed": {"symbols": ["S", "Mo", "Se"], "cell": [[3.239897, 0.0, 0.0], [-1.619949, 2.805833, 0.0], [0.0, 0.0, 17.215508]], "positions": [[-0.0, 1.870555, 7.0], [-0.0, 0.0, 8.522285], [-0.0, 1.870555, 10.215508]]}}, "alignment": "type II, with electrons in In₂Se₃-oct and holes in MoSeS, 0.99 eV apart", "barriers_from_first_into_second_eV": {"electron": 0.948, "hole": -0.514}, "stack": {"principal_strains": [[0.0055, 0.0055], [-0.0054, -0.0054]], "spacing_A": 3.369, "rigid_binding_meV_per_A2": 15.52, "rise_of_second_sheet_by_the_dipole_eV": -0.066, "before_relaxing": {"symbols": ["Se", "In", "Se", "In", "Se", "Se", "In", "Se", "In", "Se", "Se", "In", "Se", "In", "Se", "Se", "In", "Se", "In", "Se", "Se", "In", "Se", "In", "Se", "Se", "In", "Se", "In", "Se", "Se", "In", "Se", "In", "Se", "Se", "In", "Se", "In", "Se", "Se", "In", "Se", "In", "Se", "Se", "In", "Se", "In", "Se", "Se", "In", "Se", "In", "Se", "Se", "In", "Se", "In", "Se", "S", "Mo", "Se", "S", "Mo", "Se", "S", "Mo", "Se", "S", "Mo", "Se", "S", "Mo", "Se", "S", "Mo", "Se", "S", "Mo", "Se", "S", "Mo", "Se", "S", "Mo", "Se", "S", "Mo", "Se", "S", "Mo", "Se", "S", "Mo", "Se", "S", "Mo", "Se", "S", "Mo", "Se", "S", "Mo", "Se", "S", "Mo", "Se", "S", "Mo", "Se", "S", "Mo", "Se", "S", "Mo", "Se"], "cell": [[14.046611, 0.0, 0.0], [7.023306, 12.164724, 0.0], [0.0, 0.0, 27.298676]], "positions": [[3.511653, 6.082362, 7.0], [5.852755, 6.082362, 8.237844], [5.852755, 6.082362, 10.748834], [4.682204, 4.054908, 12.42927], [3.511653, 6.082362, 13.744168], [7.023306, 8.109816, 7.0], [9.364408, 8.109816, 8.237844], [9.364408, 8.109816, 10.748834], [8.193857, 6.082362, 12.42927], [7.023306, 8.109816, 13.744168], [10.534959, 10.13727, 7.0], [12.876061, 10.13727, 8.237844], [12.876061, 10.13727, 10.748834], [11.705509, 8.109816, 12.42927], [10.534959, 10.13727, 13.744168], [0.0, 0.0, 7.0], [2.341102, 0.0, 8.237844], [2.341102, 0.0, 10.748834], [8.193857, 10.13727, 12.42927], [0.0, 0.0, 13.744168], [3.511653, 2.027454, 7.0], [5.852755, 2.027454, 8.237844], [5.852755, 2.027454, 10.748834], [4.682203, 0.0, 12.42927], [3.511653, 2.027454, 13.744168], [7.023306, 4.054908, 7.0], [9.364408, 4.054908, 8.237844], [9.364408, 4.054908, 10.748834], [8.193856, 2.027454, 12.42927], [7.023306, 4.054908, 13.744168], [10.534959, 6.082362, 7.0], [12.876061, 6.082362, 8.237844], [12.876061, 6.082362, 10.748834], [11.705509, 4.054908, 12.42927], [10.534959, 6.082362, 13.744168], [14.046612, 8.109816, 7.0], [16.387714, 8.109816, 8.237844], [16.387714, 8.109816, 10.748834], [15.217162, 6.082362, 12.42927], [14.046612, 8.109816, 13.744168], [17.558264, 10.13727, 7.0], [5.852756, 10.13727, 8.237844], [5.852756, 10.13727, 10.748834], [4.682204, 8.109816, 12.42927], [17.558264, 10.13727, 13.744168], [7.023305, 0.0, 7.0], [9.364408, 0.0, 8.237844], [9.364408, 0.0, 10.748834], [15.217162, 10.13727, 12.42927], [7.023305, 0.0, 13.744168], [10.534958, 2.027454, 7.0], [12.87606, 2.027454, 8.237844], [12.87606, 2.027454, 10.748834], [11.705509, 0.0, 12.42927], [10.534958, 2.027454, 13.744168], [14.046611, 4.054908, 7.0], [2.341102, 4.054908, 8.237844], [2.341102, 4.054908, 10.748834], [1.170551, 2.027454, 12.42927], [14.046611, 4.054908, 13.744168], [14.726259, 5.078573, 17.083168], [16.574497, 5.291989, 18.605453], [14.726259, 5.078573, 20.298676], [12.138725, 3.157827, 17.083168], [13.986963, 3.371243, 18.605453], [12.138725, 3.157827, 20.298676], [9.551192, 1.237081, 17.083168], [11.39943, 1.450497, 18.605453], [9.551192, 1.237081, 20.298676], [16.944146, 10.200562, 17.083168], [18.792384, 10.413978, 18.605453], [16.944146, 10.200562, 20.298676], [14.356612, 8.279816, 17.083168], [16.20485, 8.493232, 18.605453], [14.356612, 8.279816, 20.298676], [11.769078, 6.35907, 17.083168], [13.617316, 6.572486, 18.605453], [11.769078, 6.35907, 20.298676], [9.181544, 4.438324, 17.083168], [11.029782, 4.65174, 18.605453], [9.181544, 4.438324, 20.298676], [6.594011, 2.517579, 17.083168], [8.442249, 2.730994, 18.605453], [6.594011, 2.517579, 20.298676], [4.006477, 0.596833, 17.083168], [5.854715, 0.810249, 18.605453], [4.006477, 0.596833, 20.298676], [13.986964, 11.481059, 17.083168], [15.835202, 11.694475, 18.605453], [13.986964, 11.481059, 20.298676], [11.399431, 9.560313, 17.083168], [13.247669, 9.773729, 18.605453], [11.399431, 9.560313, 20.298676], [8.811897, 7.639567, 17.083168], [10.660135, 7.852983, 18.605453], [8.811897, 7.639567, 20.298676], [6.224363, 5.718822, 17.083168], [8.072601, 5.932237, 18.605453], [6.224363, 5.718822, 20.298676], [3.636829, 3.798076, 17.083168], [5.485067, 4.011492, 18.605453], [3.636829, 3.798076, 20.298676], [15.095907, 1.87733, 17.083168], [2.897534, 2.090746, 18.605453], [15.095907, 1.87733, 20.298676], [19.531679, 12.121308, 17.083168], [0.31, 0.17, 18.605453], [19.531679, 12.121308, 20.298676], [8.44225, 10.840811, 17.083168], [10.290488, 11.054226, 18.605453], [8.44225, 10.840811, 20.298676], [5.854716, 8.920065, 17.083168], [7.702954, 9.133481, 18.605453], [5.854716, 8.920065, 20.298676], [17.313793, 6.999319, 17.083168], [5.11542, 7.212735, 18.605453], [17.313793, 6.999319, 20.298676]]}, "relaxed": {"symbols": ["Se", "In", "Se", "In", "Se", "Se", "In", "Se", "In", "Se", "Se", "In", "Se", "In", "Se", "Se", "In", "Se", "In", "Se", "Se", "In", "Se", "In", "Se", "Se", "In", "Se", "In", "Se", "Se", "In", "Se", "In", "Se", "Se", "In", "Se", "In", "Se", "Se", "In", "Se", "In", "Se", "Se", "In", "Se", "In", "Se", "Se", "In", "Se", "In", "Se", "Se", "In", "Se", "In", "Se", "S", "Mo", "Se", "S", "Mo", "Se", "S", "Mo", "Se", "S", "Mo", "Se", "S", "Mo", "Se", "S", "Mo", "Se", "S", "Mo", "Se", "S", "Mo", "Se", "S", "Mo", "Se", "S", "Mo", "Se", "S", "Mo", "Se", "S", "Mo", "Se", "S", "Mo", "Se", "S", "Mo", "Se", "S", "Mo", "Se", "S", "Mo", "Se", "S", "Mo", "Se", "S", "Mo", "Se", "S", "Mo", "Se"], "cell": [[14.046611, 0.0, 0.0], [7.023306, 12.164724, 0.0], [0.0, 0.0, 27.342438]], "positions": [[3.51171, 6.082154, 7.001236], [5.853467, 6.082554, 8.231246], [5.853608, 6.08223, 10.74615], [4.684242, 4.051099, 12.425564], [3.513351, 6.073959, 13.727267], [7.023701, 8.109619, 7.002896], [9.364488, 8.110507, 8.231171], [9.364393, 8.109924, 10.745972], [8.191613, 6.08187, 12.427706], [7.024569, 8.106669, 13.737136], [10.534965, 10.137451, 7.002768], [12.875553, 10.137196, 8.231471], [12.875739, 10.138359, 10.74665], [11.699509, 8.109543, 12.421915], [10.528624, 10.141753, 13.731028], [0.000382, -0.000155, 7.0], [2.341647, 0.000504, 8.230648], [2.341232, 0.00064, 10.744732], [8.192247, 10.137621, 12.424927], [0.0027, 0.000338, 13.735756], [3.511542, 2.027728, 7.002257], [5.851787, 2.028478, 8.231156], [5.851983, 2.029062, 10.745865], [4.676667, 0.003146, 12.422806], [3.510737, 2.028812, 13.737262], [7.023308, 4.055059, 7.003055], [9.364045, 4.053935, 8.231271], [9.363858, 4.054161, 10.746192], [8.196307, 2.0335, 12.424558], [7.025217, 4.05624, 13.739425], [10.534588, 6.082006, 7.001516], [12.876381, 6.081484, 8.231159], [12.87492, 6.081375, 10.745994], [11.705498, 4.054349, 12.425039], [10.528197, 6.082401, 13.734367], [14.046395, 8.109658, 7.003526], [16.387566, 8.110123, 8.231521], [16.387941, 8.109242, 10.746891], [15.216517, 6.076156, 12.420958], [14.041492, 8.107769, 13.716546], [17.558612, 10.137075, 7.003217], [5.853575, 10.137072, 8.230816], [5.854019, 10.136848, 10.745333], [4.687103, 8.107678, 12.422518], [17.565792, 10.135676, 13.721457], [7.02332, 0.000553, 7.001683], [9.365205, -7.9e-05, 8.23145], [9.365462, 0.000287, 10.74646], [15.218575, 10.138611, 12.418349], [7.025196, 0.007887, 13.7218], [10.534916, 2.027286, 7.002801], [12.875973, 2.027249, 8.230673], [12.876059, 2.027086, 10.744779], [11.709788, 0.003324, 12.423239], [10.539544, 2.031109, 13.734862], [14.046322, 4.054564, 7.002379], [2.340242, 4.054089, 8.230861], [2.340243, 4.054093, 10.745291], [1.170885, 2.026802, 12.425254], [14.043277, 4.050488, 13.734112], [14.730418, 5.087424, 17.103101], [16.576455, 5.29423, 18.62892], [14.728336, 5.074189, 20.328757], [12.140771, 3.159408, 17.09116], [13.988855, 3.371803, 18.620701], [12.140133, 3.158544, 20.321604], [9.543783, 1.229925, 17.101127], [11.396943, 1.452085, 18.623081], [9.55106, 1.242013, 20.328323], [16.935406, 10.200382, 17.11649], [18.78991, 10.41643, 18.630255], [16.946996, 10.204069, 20.338005], [14.361291, 8.28315, 17.124415], [16.20555, 8.495204, 18.645618], [14.356249, 8.276881, 20.342438], [11.77764, 6.363595, 17.100836], [13.619459, 6.572999, 18.636944], [11.766444, 6.356888, 20.327737], [9.183844, 4.435349, 17.088921], [11.031318, 4.652262, 18.621034], [9.182015, 4.438434, 20.320349], [6.592057, 2.51217, 17.094826], [8.440773, 2.730641, 18.622552], [6.59327, 2.520009, 20.323924], [4.012053, 0.590883, 17.093504], [5.854689, 0.808476, 18.629426], [4.004218, 0.597706, 20.323232], [13.98729, 11.471197, 17.117943], [15.832718, 11.694212, 18.639893], [13.984208, 11.48379, 20.338275], [11.408882, 9.55564, 17.107787], [13.248014, 9.771424, 18.644791], [11.393514, 9.558705, 20.332057], [8.813966, 7.638298, 17.091275], [10.660402, 7.85121, 18.627372], [8.809124, 7.637423, 20.321741], [6.221503, 5.722117, 17.093083], [8.073097, 5.930994, 18.618492], [6.226145, 5.717185, 20.32184], [3.634337, 3.802041, 17.091226], [5.484261, 4.011537, 18.620036], [3.637248, 3.795636, 20.321278], [15.096404, 1.876576, 17.086404], [2.89833, 2.08975, 18.617804], [15.096681, 1.876011, 20.318539], [19.523673, 12.122456, 17.094169], [0.308975, 0.16981, 18.617871], [19.533338, 12.124982, 20.323253], [8.444239, 10.838677, 17.090355], [10.29152, 11.051992, 18.62456], [8.441002, 10.841137, 20.320343], [5.848805, 8.925366, 17.098616], [7.70262, 9.132986, 18.62068], [5.857283, 8.921542, 20.325595], [17.310261, 7.009061, 17.110703], [5.115895, 7.215228, 18.627623], [17.318472, 6.996927, 20.333465]]}}, "notes_on_the_results": {"warnings": ["One barrier is too near zero for this method to settle the type of alignment."]}, "run_times": ["r²SCAN+rVV10 relaxation of a free sheet in VASP, on 8×8 k-points (5 atoms): 721 s on 16 vCPUs (AMD EPYC).", "r²SCAN and HSE06 bands of a free sheet in VASP, on 12×12 k-points (5 atoms): 525 s on 16 vCPUs (Intel Xeon).", "r²SCAN bands of a free sheet with spin–orbit coupling in VASP, on 24×24 k-points (5 atoms): 746 s on 16 vCPUs (AMD EPYC).", "r²SCAN+rVV10 relaxation of a free sheet in VASP, on 10×10 k-points (3 atoms): 259 s on 16 vCPUs (AMD EPYC).", "r²SCAN and HSE06 bands of a free sheet in VASP, on 18×18 k-points (3 atoms): 279 s on 16 vCPUs (Intel Xeon).", "r²SCAN bands of a free sheet with spin–orbit coupling in VASP, on 36×36 k-points (3 atoms): 435 s on 16 vCPUs (Intel Xeon).", "r²SCAN+rVV10 search for the stack's spacing in VASP, on 2×2 k-points (117 atoms): 2,094 s on 60 vCPUs (AMD EPYC).", "r²SCAN+rVV10 relaxation of the stack in VASP, on 2×2 k-points (117 atoms): 5,989 s on 60 vCPUs (AMD EPYC).", "r²SCAN+rVV10 energy and dipole of the stack in VASP, on 2×2 k-points (117 atoms): 2,419 s on 60 vCPUs (AMD EPYC).", "r²SCAN+rVV10 energy and dipole of the stack's lower sheet in VASP, on 2×2 k-points (60 atoms): 1,269 s on 60 vCPUs (AMD EPYC).", "r²SCAN+rVV10 energy and dipole of the stack's upper sheet in VASP, on 2×2 k-points (57 atoms): 1,403 s on 60 vCPUs (AMD EPYC)."]}